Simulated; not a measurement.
{"formula": "Ni3B", "space_group": "P2_1/m", "property": "plasma frequency and Fermi velocity", "method": {"name": "r²SCAN", "program": "The DFT code and BoltzTraP2 26.3.1", "known_error": "In our tests on 28 metals, its plasma frequencies missed the measured ones by 13% in the median and were mostly too high, most of all in the magnets Fe and FeSn, at 1.7 and 2.6 times the measured."}, "notes": ["BoltzTraP2 interpolated the bands from 731 irreducible k-points. The sums over the Fermi surface are at 300 K, without spin–orbit coupling. The plasma frequency is Drude's, unscreened. All electrons are taken to have one mean free path λ, which isn't calculated. Correlations that make electrons heavier are left out."], "structure": {"cell": {"a": 4.859, "b": 2.675, "c": 5.844, "beta": 101.23}, "sites": [["Ni", "2e", 0.0789, 0.25, 0.3372], ["Ni", "2e", 0.2591, 0.25, 0.9593], ["Ni", "2e", 0.5997, 0.25, 0.3611], ["B", "2e", 0.6815, 0.25, 0.7812]], "relaxed_in": "r²SCAN", "starting_structure": "a calculated one from the Alexandria database"}, "values": {"plasma_frequency_eV": 4.31, "rms_fermi_velocity_1e5_m_per_s": 3.49, "resistivity_times_mean_free_path_1e-16_ohm_m2": 9.74, "lowest_plasma_frequency_eV": 3.92, "highest_plasma_frequency_eV": 4.55, "resistivity_times_mean_free_path_along_best_axis_1e-16_ohm_m2": 8.78, "resistivity_times_mean_free_path_along_worst_axis_1e-16_ohm_m2": 11.8}, "ground_state": {"method": "r²SCAN", "program": "dft", "energy_above_hull_meV_per_atom": 87, "magnetic_order": "none"}, "notes_on_the_results": {"notes": ["The plasma frequency is 4.55 eV at 16° from the normal to the bc plane, 4.44 along b and 3.92 at 16° from c, with a root mean square of 4.31. On their own k-mesh, these sums have 0.54 states per eV and atom at the Fermi level.", "The resistivity times λ is 8.78 × 10⁻¹⁶ Ω m² at 16° from the normal to the bc plane, 9.15 along b and 11.8 at 16° from c, with a harmonic mean of 9.74.", "The remaining notes are on the crystal's structure and ground state.", "The crystal lies 87 meV per atom above another structure of this formula, a measured one (COD 8102955) in space group Pnma."]}, "run_times": {"this_property": ["r²SCAN single point with band energies, 3 runs (8 atoms, 560 k-points): from 9 s (bands at 273 k-points) to 11 s (bands at 731 k-points) on 16 vCPUs (AMD EPYC), summing to 29 s.", "BoltzTraP2, band interpolation and Boltzmann transport, 2 runs (8 atoms, 10 bands): 5 s (273 irreducible k-points) and 6 s (731 irreducible k-points) on 4 vCPUs (AMD EPYC).", "Together these used 8.5 vCPU-minutes."]}}